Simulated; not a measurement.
{"formula": "ZrCr2", "space_group": "Fd-3m", "property": "the elastic constants, and the bulk, shear and Young's moduli", "method": {"name": "small strains, starting from the crystal as relaxed in vdW-DF-cx", "program": "VASP 6.6.1", "run_in": "vdW-DF-cx", "as_run": ["VASP strained the relaxed crystal, in vdW-DF-cx."], "in_general": "The cell is strained slightly along each independent direction, its atoms are relaxed, and the elastic constants are read from the stresses, in the ground state's own method and magnetic order. The moduli are Hill's means for a dense polycrystal at 0 K. They say how a perfect crystal gives at first, and nothing of when it yields or breaks. Our DFT code, VASP or ABINIT gives the forces and stresses, and our own scripts fit the constants to them. Outside our DFT code they also relax the atoms, and they correct VASP's stress for its cutoff."}, "notes": ["VASP strained the relaxed crystal, in vdW-DF-cx."], "values": {"bulk_modulus_in_GPa": 192, "shear_modulus_in_GPa": 55, "Young's_modulus_in_GPa": 150}, "structure": {"origin_choice": 2, "cell": {"a": 7.06}, "sites": [["Zr", "8a", 0.125, 0.125, 0.125], ["Cr", "16d", 0.5, 0.5, 0.5]], "relaxed_in": "vdW-DF-cx", "starting_structure": "a measured one from the Crystallography Open Database"}, "notes_on_the_results": {"notes": ["Elastic constants in GPa (atoms relaxed under strains of about 2%): C₁₁ = 261, C₁₂ = 158, C₄₄ = 57.2.", "A polycrystal, by Hill's mean: bulk modulus 192 GPa, shear modulus 54.7 GPa, Young's modulus 150 GPa, Poisson's ratio 0.37."]}, "run_times": {"this_calculation": ["The learned potential PET-OMat, finite-difference Hessian to precondition DFT's relaxation, 2 runs (6 atoms): 7 to 8 s each on 4 vCPUs (Intel Xeon).", "VASP, vdW-DF-cx relaxation in a fixed cell for the elastic constants, 2 runs (6 atoms, 14×14×14 k-mesh, 3 steps): 7.9 to 13 min each on 16 vCPUs.", "Together these used 5.5 vCPU-hours."]}}